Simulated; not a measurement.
{"formula": "Ca5Au2Cd", "space_group": "I4/mcm", "property": "optical response and colour of a metal", "method": {"name": "r²SCAN", "program": "dft", "known_error": "In our tests on 21 metals, its reflectance near 633 nm missed the measured one by 4 percentage points in the median, but by 19 to 28 in copper, TiN and AuAl₂, and in an earlier test by 38 in VN."}, "notes": ["The spectrum is that of independent particles, without local fields or spin–orbit coupling. The free electrons' damping isn't calculated, but taken as 0.1 eV. The transitions between bands are smeared by 0.1 eV, and their lifetimes, which would smooth peaks and dips, are left out.", "A reflectance is a flat surface's at normal incidence, and the colour is that of its mirror reflection in daylight. They and ε are means over polarisations. The film is free-standing and has that mean ε, and the sunlight is AM1.5G. The sphere is far smaller than the wavelength, and a value for a range is a mean over photon energy.", "r²SCAN puts the filled d bands of Au too high, so any transitions from them begin too low, in a true metal by some tenths of an eV.", "The lowest plasmon is taken as the first energy at which ε₁ rises through zero with an ε₂ under 2, or under 5 if that zero is sharp. The strongest peak of energy loss can lie far higher. Over 8 eV ε₁ often grazes zero, so the plasmon can be many eV wide, and another zero could have counted. Its energy hasn't been tested against measurement."], "structure": {"cell": {"a": 8.039, "c": 14.533}, "sites": [["Ca", "4c", 0, 0, 0], ["Ca", "16l", 0.1655, 0.6655, 0.1393], ["Au", "8h", 0.3694, 0.8694, 0], ["Cd", "4a", 0, 0, 0.25]], "relaxed_in": "r²SCAN", "starting_structure": "a calculated one from the Materials Cloud three-dimensional crystals database, as copied in the data set Massive Atomic Diversity"}, "values": {"unscreened_plasma_energy_of_free_electrons_eV": 3.2, "least_unscreened_plasma_energy_over_polarisations_eV": 2.99, "polarisation_of_plasmon_and_onset": "none, as they are those of the mean ε", "lowest_plasmon_eV": 8.65, "interband_onset_eV": null, "reflectance_percent": {"450 nm": 73, "550 nm": 74, "633 nm": 72, "650 nm": 71}, "permittivity_at_633_nm": {"ε1": -12, "ε2": 9.9}, "interband_ε2": {"0.5 eV": 83, "0.75 eV": 46, "1 eV": 35, "1.25 eV": 26, "1.5 eV": 16, "2 eV": 9.3, "3 eV": 1.5, "5 eV": 3.9}, "plasmonic_quality_−ε1/ε2_at_633_nm": 1.2, "colour_CIELAB": {"L*": 89, "a*": -1, "b*": 1, "C*": 1}, "sunlight_absorbed_by_an_opaque_piece_percent": 28, "daylight_through_a_10_nm_film_percent": 46, "width_of_hyperbolic_range_eV": 0.0, "absorption_of_a_small_sphere_in_water_um2_per_um3": {"400 to 700 nm": 61, "700 to 1350 nm": 4.9}, "mean_interband_ε2_from_800_to_2500_nm": 38}, "ground_state": {"method": "r²SCAN", "program": "dft", "energy_above_hull_meV_per_atom": 0, "magnetic_order": "none"}, "notes_on_the_results": {"notes": ["The free electrons' plasma energy is 3.20 eV (3.3 across c and 3.0 along c). The mean ε₁ first rises through zero at 3.91 eV, but with an ε₂ of 2.4 that is too damped to count as a plasmon. With such a loss a zero counts only if its width is under a fifth of its energy, and this one's width is 1.44 eV. The lowest zero that is sharp, or has little loss, is the plasmon at 8.65 eV. By axis, the lowest plasmons are: none under 8 eV (a zero at 3.40 eV is too damped) across c and 3.84 eV along c.", "Up to 8 eV, the mean ε₂ of the transitions between bands has a local peak of 5.3 at 5.6 eV. It is already over 1 at 0.3 eV, the lowest energy that is looked at, so no onset is given. A clear window, in which it stays under 1 just above the plasmon, is looked for only where the plasmon lies under 5 eV.", "At 633 nm, depending on the polarisation, it reflects 70% across c and 74% along c, a contrast of 4 points.", "Between 0.5 and 5 eV, a small sphere of it in water absorbs with its most prominent peak at 3.04 eV, where its cross-section for each volume is 208 μm² per μm³ and ε is −3.8 + 1.4i for the polarisation that absorbs most. The sphere's plasmon needs ε₁ near −3.5 and a small ε₂.", "From 3.41 eV to 3.73 eV, ε₁ is negative for one polarisation and positive for another, and that is the widest of several such stretches. But to count as hyperbolic it has to be larger in size than ε₂ in both, and no such range is 0.05 eV wide. Within that stretch it comes nearest at 3.52 eV, where ε is 0.27 + 2.7i across c and −0.81 + 1.7i along c."]}, "run_times": {"this_property": ["r²SCAN single point with independent-particle optics (16 atoms, 147 k-points, 286 bands, k·p interpolation between the k-points): 4.0 min on 4 vCPUs (AMD EPYC)."]}}